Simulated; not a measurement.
{"formula": "MnCo3", "space_group": "Pmmn", "property": "orbital make-up of the electronic states", "method": {"name": "r²SCAN, with Löwdin's projections of the states", "program": "our DFT code", "known_error": "In our tests on 61 crystals, our DFT code and VASP agreed within 0.05 eV on a centre and 1 point on a share nine times in ten, but another choice of orbitals often changes a share by 10 to 60% of itself, and typically moves a centre by 0.1 eV, or by 0.3 for an early metal's d and 0.7 for a metal's p."}, "notes": ["Our DFT code projects the states on free atoms' orbitals, made orthogonal by Löwdin's method, and our own script averages over energy, so counts and shares are approximate.", "A shell's centre is the mean energy of the middle 80% of its filled states, over all its element's atoms, and its marks are the means around their 10% and 90% points. Its count includes its share of the bonds, so a formally empty shell has one too.", "Energies are from the Fermi level, and states are counted down to −12 eV. A shell may have gaps between its marks, so its centre is a mean and needn't be a level. Weight in a distant band can pull a mark far out, and the centre too.", "Densities of states are of both spins, and are converged to about 5%, except beside narrow peaks and in dips. Those at the Fermi level are averaged over about 0.1 eV, so beside a steep edge they take in its tail.", "The rest of the states lies in shells that aren't named, such as most elements' outer s, or in no orbital, as between the atoms. Most metals' empty p shells aren't projected on, so their neighbours' counts and shares take in part of that weight.", "The remaining notes are on the crystal's structure and ground state.", "r²SCAN puts the magnetic metals Cr, Fe and Co too low in energy beside many of their compounds, so one that has been made can seem unstable, most of all where that element is among its competing phases.", "r²SCAN can give a metal moments that are too large, or that the real one lacks, and can choose the wrong order."], "caution": "The crystal's structure or ground state is in some doubt; see the notes after the results.", "values": {"filled_shells": {"Mn 3d": {"electrons_per_atom": 5.8, "centre_eV": -2.28, "lower_mark_eV": -4.6, "upper_mark_eV": -0.8}, "Co 3d": {"electrons_per_atom": 7.8, "centre_eV": -2.66, "lower_mark_eV": -4.7, "upper_mark_eV": -0.8}}, "states_at_the_fermi_level_per_eV_per_atom": 0.86, "mean_states_per_eV_per_atom_in_ranges_from_the_fermi_level": {"−1.5 to 0 eV": 1.35, "−0.3 to 0 eV": 0.81, "0 to 0.3 eV": 0.87, "0 to 1.5 eV": 0.89}, "shares_at_the_fermi_level_percent": {"Co 3d": 76, "Mn 3d": 11, "the rest": 13}, "states_at_the_fermi_level_per_eV_per_atom_of_its_element": {"Mn 3d": 0.39, "Co 3d": 0.88}}, "structure": {"origin_choice": 2, "cell": {"a": 4.146, "b": 4.825, "c": 4.653}, "sites": [["Mn", "2a", 0.25, 0.25, 0.1247], ["Co", "2b", 0.25, 0.75, 0.1571], ["Co", "4e", 0.25, -0.011, 0.6332]], "relaxed_in": "r²SCAN", "starting_structure": "a calculated one from the Alexandria database"}, "ground_state": {"method": "r²SCAN", "program": "our DFT code", "energy_above_hull_meV_per_atom": 181, "magnetic_order": "ferromagnetic"}, "notes_on_the_results": {"notes": ["Within 1.5 eV of the Fermi level the density of states, per eV and atom and averaged over about 0.1 eV, is highest (2.35) at −1.25 eV. Within 1.5 eV of the Fermi level it is lowest (0.66) at the upper end of that range.", "The remaining notes are on the crystal's structure and ground state.", "Another structure of this formula, one from the Materials Project in space group Pm-3m, lies 39 meV per atom below the crystal."]}, "run_times": {"this_property": ["Our DFT code, r²SCAN single point with density of states (8 atoms, 576 k-points, 3,136-point k-mesh for the density of states, spin-polarised): 52 s on 16 vCPUs (AMD EPYC)."]}}